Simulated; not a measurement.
{"formula": "Li2PbSnCl6", "space_group": "R3", "property": "Bader charges", "method": {"name": "r²SCAN+rVV10, with Bader's analysis of the density", "program": "our DFT code", "known_error": "In our tests on over 100 crystals, our DFT code's and VASP's mean charges of an element differed by 0.01 e in the median, and by about 0.3 e at most, in perchlorates, where our DFT code's match a calculation with all the electrons."}, "notes": ["A Bader charge is not an oxidation state: in a salt it's usually smaller, and in an alloy it also counts how the atoms share the space.", "Our own script averages the atoms' charges, and gives any maximum of the density on a bond between two like atoms of a non-metal or metalloid to those atoms.", "The values leave out spin–orbit coupling.", "The remaining notes are on the crystal's structure and ground state.", "Without spin–orbit coupling, the gap in r²SCAN+rVV10 of a halide of Tl or Pb is typically about 10% too narrow.", "With spin–orbit coupling a gap in r²SCAN+rVV10 is usually too narrow, so it needn't be nearer the real one than the gap without."], "structure": {"cell": {"a": 6.884, "c": 17.354}, "sites": [["Li", "3a", 0, 0, 0], ["Li", "3a", 0, 0, 0.4933], ["Pb", "3a", 0, 0, 0.2042], ["Sn", "3a", 0, 0, 0.699], ["Cl", "9b", 0.0088, 0.4168, 0.7581], ["Cl", "9b", 0.0132, 0.5929, 0.2601]], "relaxed_in": "r²SCAN+rVV10", "starting_structure": "a calculated one from the Alexandria database"}, "values": {"mean_charges_e": {"Li": 0.91, "Pb": 1.35, "Sn": 1.35, "Cl": -0.75}, "mean_basin_volumes_Å3": {"Li": 3.5, "Pb": 25.6, "Sn": 24.5, "Cl": 30.0}}, "ground_state": {"method": "r²SCAN+rVV10", "program": "our DFT code", "energy_above_hull_meV_per_atom": 31, "magnetic_order": "none"}, "run_times": {"this_property": ["Our DFT code, r²SCAN+rVV10 single point with Bader charges (10 atoms, 196 k-points): 34 s on 4 vCPUs (Intel Xeon)."]}}